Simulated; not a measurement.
{"film": "amorphous TiSi₂O₆", "guest": "Fe", "charge": "+2", "method": "Plane-wave PAW DFT in our DFT code, at Γ, in fixed periodic cells with one added atom of the guest. Many starts were proposed by a learned potential, and r²SCAN found every structure here, with a cutoff of 330 eV, coarse grids and a held total spin. Energies are single points at those structures, with a free spin and the program's search for lower electronic states, in r²SCAN, r²SCAN+rVV10 and PBEsol at 570 eV, and in HSE06 and DD-PBE0 at 510 eV. (The cutoffs are smooth, and the program's warnings quote their upper ends, 10% higher.) Another method may prefer another site, spin or path than r²SCAN's. DD-PBE0 is PBE0 with 1/ε∞ of exact exchange, here 0.37. A full shell with a wide gap was tested for a magnetic state only in r²SCAN. There is no spin–orbit coupling, and no thermal or zero-point term. A cell's highest filled and lowest empty Kohn–Sham levels are given where they lie at the guest, shifted for its images, which can put them outside the gap.", "cells": "The film is modelled by 5 periodic cells, with no surface, which were chosen from 8 for a low energy and a wide gap. They were quenched from the melt, with springs to keep hot anions from pairing: 3 by the learned potential NEP89, under 1 GPa, at a median of about 10 K/ps and 2 by the learned potential PET-MAD-S 1.6 at a median of about 300 K/ps. The learned potential PET-MAD-S 1.6 then annealed each briefly and kept whichever of 210 or more local disturbances lowered it, and r²SCAN+rVV10 relaxed it to zero stress. This record uses 2 of them.", "check_against_measurements": "This film and charge haven't been checked. In the method's main check, which it missed, singly charged ions' barriers in SiO₂ and As₂Se₃ were about a quarter too low. Six looser comparisons were from 56% too low to 31% too high, and four disputed or doubtful measurements were missed by factors of 2 to 9.", "known_errors": "Cells' barriers scatter by a median 21% of their mean. A missed chain leaves a barrier too high, and a missed site too low. Searched twice as hard from another seed, 11 barriers under 2.8 eV moved by a mean of 7% (37% at worst). Higher ones are usually too high: 11 moved by a mean of 12% (39% at worst), mostly downwards. The RPA, at r²SCAN's structures, differed from 113 full shells' barriers by a mean of 4%, and VASP's r²SCAN from 14 barriers by 1%. In cells four times as large, 9 barriers at charge +1 moved by a mean of 1.4%, and 3 other saddles weren't found again. Real films have rarer and deeper traps, and other defects, than a few small cells do.", "film_alone": {"atoms_in_a_cell": {"O": 72, "Si": 24, "Ti": 12}, "density_g_per_cm3": 2.47, "r²SCAN_permittivity_at_Γ_as_a_median_of_three_cells": {"static": 5.7, "optical": 2.7}, "gap_at_Γ_eV": {"r²SCAN": 3.78, "r²SCAN+rVV10": 3.78, "PBEsol": 3.38, "HSE06": 5.08, "DD-PBE0": 7.1}}, "definitions": "A cell's barrier is the highest top on the lowest chain of hops found that takes the guest from its lowest site to a site at least 10 Å away, and counts from the lowest site. The search, in r²SCAN, pulled the guest from the low sites in many directions, ran elastic bands between some of them, converged the saddles that mattered, and relaxed to both sides of each. The other methods were run only at the first site and r²SCAN's one or two highest tops, so they can miss their own highest. It's that atom's own barrier, with no field and no other defect. The charge is the whole cell's, and the barrier has no correction for its images. The film's strain energy is that of its atoms as they stand, with the guest taken away, over the untouched film. Its lasting change compares the last site with the first, each emptied and relaxed. Two of the film's atoms count as bonded up to 0.33 Å over their covalent radii's sum, unless both are Si, Ge, B or P and they share two or more N, O or C neighbours. A bond is listed as broken or made only if their distance also changes by over 0.5 Å, and a metal's contacts with metals, Si or Ge aren't listed.", "this_charge's_mean_energy_over_the_stablest_at_mid-gap_eV": {"r²SCAN": 0.0, "HSE06": 0.0}, "mean_barrier_eV": {"r²SCAN": 1.59, "r²SCAN+rVV10": 1.61, "PBEsol": 1.62, "HSE06": 1.65, "DD-PBE0": 1.72}, "methods_spread_percent_of_r²SCAN's": 8, "methods_agree_on_the_cells'_order": true, "rates": {"about": "log₁₀ of the rate a second of such a move, from each method's mean barrier, with an assumed prefactor of 10¹³ a second, no field, and the film and the charge unchanged. An error of 0.2 eV is 1.5 powers of ten at 400 °C.", "100 °C": {"r²SCAN": -8.5, "r²SCAN+rVV10": -8.7, "PBEsol": -8.9, "HSE06": -9.3, "DD-PBE0": -10.2, "r²SCAN's_slowest_and_fastest_cells": [-10.9, -6.1]}, "400 °C": {"r²SCAN": 1.1, "r²SCAN+rVV10": 0.9, "PBEsol": 0.9, "HSE06": 0.6, "DD-PBE0": 0.1, "r²SCAN's_slowest_and_fastest_cells": [-0.3, 2.4]}}, "by_cell": {"cell 1": {"search": "6 paths that a learned potential proposed, 183 pulls and 11 bands met 105 sites and 20 converged saddles, in 7,397 force calls, of which the last 3,611 gained little or nothing.", "barrier_eV": {"r²SCAN": 1.77, "r²SCAN+rVV10": 1.81, "PBEsol": 1.83, "HSE06": 1.94, "DD-PBE0": 2.09}, "r²SCAN": {"lowest_site": {"film's_bonds_changed": {"broken": {"Ti–O": 2}, "made": {"Ti–O": 4}}, "neighbours_Å": "O 1.85, O 2.03, O 2.13, O 2.17", "guest's_Bader_charge_e": 1.45, "cell's_moment_μB": 4.0, "guest's_Hirshfeld_moment_μB": 3.61, "highest_filled_level": {"over_the_film's_valence_edge_eV": 1.37, "share_on_the_guest": 0.89}, "film's_strain_energy_eV": 3.25, "atoms_within_3.6_Å_of_the_guest_xyz": "O -1.65 -0.81 -0.16; O 1.47 0.82 1.13; O 0.88 -0.50 -1.87; O 0.38 -1.20 1.76; Si 1.22 -0.11 2.70; O 0.54 -2.85 -0.69; Si 0.55 -2.10 -2.09; O -1.96 1.96 -1.29; Ti 0.29 -2.98 1.13; Si -3.16 -0.79 0.39; Si 2.57 2.08 1.10; O 1.28 2.17 -2.50"}, "highest_top": {"distance_from_the_lowest_site_Å": 7.7, "film's_bonds_changed_since_then": {"broken": {"Si–O": 1, "Ti–O": 3}, "made": {"Ti–O": 1}}, "neighbours_Å": "O 1.91, O 2.00, O 2.04", "guest's_Bader_charge_e": 1.44, "cell's_moment_μB": 4.0, "guest's_Hirshfeld_moment_μB": 3.63, "highest_filled_level": {"over_the_film's_valence_edge_eV": -0.22, "share_on_the_guest": 0.93}, "lowest_empty_level": {"over_the_film's_valence_edge_eV": 1.43, "share_on_the_guest": 0.82}, "film's_strain_energy_eV": 2.08, "atoms_within_3.6_Å_of_the_guest_xyz": "O -0.68 0.69 -1.64; O 0.15 -1.50 1.31; O 1.85 0.16 0.83; O -2.25 -0.85 1.05; Si 1.75 -1.30 1.64; Si -1.29 -0.73 -2.49; Si -1.30 -1.50 2.15; O -0.05 -1.75 -2.36; Si -1.78 2.01 -1.55; O -2.54 -1.11 -1.61; O -3.00 1.44 -0.69; O -1.02 3.18 -0.77; O -0.62 1.99 2.81; Ti 3.02 1.68 0.73; Ti -3.57 -0.24 -0.20"}, "hops": [{"top_eV": 1.76, "neighbours_at_the_top_Å": "O 1.75, O 1.88, O 2.00, O 2.40, Ti 2.44", "next_site_eV": 0.17, "neighbours_there_Å": "O 1.84, O 2.04, O 2.07, O 2.08, O 2.38, O 2.44", "guest_moves_Å": 3.5, "film's_largest_move_Å": 0.8, "lesser_sites_passed": 2}, {"top_eV": 1.5, "neighbours_at_the_top_Å": "O 1.88, O 2.04, O 2.16, O 2.34, O 2.57", "next_site_eV": 0.65, "neighbours_there_Å": "O 1.96, O 2.05, O 2.11, O 2.20", "guest_moves_Å": 3.3, "film's_largest_move_Å": 1.2, "lesser_sites_passed": 3}, {"top_eV": 1.77, "neighbours_at_the_top_Å": "O 1.91, O 2.00, O 2.04", "next_site_eV": 0.12, "neighbours_there_Å": "O 1.84, O 1.96, O 2.12, O 2.12, O 2.48, Ti 2.53", "guest_moves_Å": 5.6, "film's_largest_move_Å": 1.1, "lesser_sites_passed": 2}], "film's_bonds_changed_at_the_end": {"broken": {"Si–O": 1, "Ti–O": 3}, "made": {"Ti–O": 1}}, "lasting_change_in_the_film_eV": 0.0}}, "cell 2": {"search": "148 pulls and 8 bands met 76 sites and 14 converged saddles, in 4,896 force calls, of which the last 3,616 gained little or nothing.", "barrier_eV": {"r²SCAN": 1.42, "r²SCAN+rVV10": 1.41, "PBEsol": 1.41, "HSE06": 1.36, "DD-PBE0": 1.34}, "r²SCAN": {"lowest_site": {"film's_bonds_changed": "none", "neighbours_Å": "O 1.88, O 2.02, O 2.15, O 2.18", "guest's_Bader_charge_e": 1.47, "cell's_moment_μB": 4.0, "guest's_Hirshfeld_moment_μB": 3.63, "highest_filled_level": {"over_the_film's_valence_edge_eV": 0.61, "share_on_the_guest": 0.92}, "lowest_empty_level": {"over_the_film's_valence_edge_eV": 2.22, "share_on_the_guest": 0.78}, "film's_strain_energy_eV": 1.8, "atoms_within_3.6_Å_of_the_guest_xyz": "O -1.03 0.20 1.56; O 1.19 -0.87 -1.37; O -0.75 1.68 -1.12; O 1.58 1.49 -0.10; Si 0.79 2.17 -1.40; O 2.28 0.02 1.89; O 1.87 -2.27 0.75; Si 2.40 -1.87 -0.71; Si 2.55 1.47 1.25; Si -1.93 -0.79 2.54; O -0.52 2.87 1.51; Si 1.50 -0.19 -2.94; O 1.30 1.40 -2.72; Ti -1.95 1.94 2.11"}, "highest_top": {"distance_from_the_lowest_site_Å": 9.1, "film's_bonds_changed_since_then": "none", "neighbours_Å": "O 1.95, O 2.01, O 2.16, O 2.24", "guest's_Bader_charge_e": 1.48, "cell's_moment_μB": 4.0, "guest's_Hirshfeld_moment_μB": 3.65, "highest_filled_level": {"over_the_film's_valence_edge_eV": 0.09, "share_on_the_guest": 0.92}, "lowest_empty_level": {"over_the_film's_valence_edge_eV": 1.41, "share_on_the_guest": 0.88}, "film's_strain_energy_eV": 2.07, "atoms_within_3.6_Å_of_the_guest_xyz": "O 1.34 -1.27 -0.64; O 0.14 1.71 1.04; O -1.62 1.26 -0.67; O -0.11 -1.81 1.32; Si -1.43 2.21 0.72; Si 1.30 -2.36 0.63; O 2.22 0.88 -1.59; Si 2.18 -0.68 -2.01; Si -1.36 1.87 -2.21; O -2.27 1.58 1.90; O 0.01 2.75 -2.00; O -0.10 -0.39 3.38; Si 1.10 2.32 2.29; O -0.96 0.67 -3.23; Si -0.50 -1.87 2.97"}, "hops": [{"top_eV": 1.11, "neighbours_at_the_top_Å": "O 1.98, O 2.00, O 2.26, O 2.52", "next_site_eV": 0.08, "neighbours_there_Å": "O 1.97, O 2.02, O 2.04, O 2.10", "guest_moves_Å": 4.7, "film's_largest_move_Å": 0.5, "lesser_sites_passed": 1}, {"top_eV": 1.16, "neighbours_at_the_top_Å": "O 1.90, O 2.11, O 2.17, O 2.24", "next_site_eV": 0.35, "neighbours_there_Å": "O 1.97, O 2.08, O 2.08, O 2.09", "guest_moves_Å": 3.5, "film's_largest_move_Å": 0.6, "lesser_sites_passed": 1}, {"top_eV": 1.42, "neighbours_at_the_top_Å": "O 1.95, O 2.01, O 2.16, O 2.24", "next_site_eV": 1.24, "neighbours_there_Å": "O 2.16, O 2.24, O 2.27, O 2.27, O 2.32", "guest_moves_Å": 5.2, "film's_largest_move_Å": 0.6, "lesser_sites_passed": 3}], "film's_bonds_changed_at_the_end": "none", "lasting_change_in_the_film_eV": 0.0}}}, "run_times": ["further relaxations at one charge, in r²SCAN at the searches' cutoff, in our DFT code, 2 runs (109 atoms): 168 to 211 s each on one H100.", "a stretch of the search for hops, in r²SCAN at the searches' cutoff, in our DFT code, 3 runs (109 atoms): 1,283 to 2,123 s each on one H100.", "searches for saddles and their ends with a learned potential, and not DFT, 2 runs (109 atoms): 311 to 376 s each on one shared H100.", "saddles from proposed paths, in r²SCAN at the searches' cutoff, in our DFT code (109 atoms): 224 s on one H100.", "single points in r²SCAN, with the search for lower states, in our DFT code, 5 runs (108 to 109 atoms): 178 to 1,901 s each on 8 vCPUs (AMD EPYC 9755).", "single points in r²SCAN, then r²SCAN+rVV10, then PBEsol, with the search for lower states, in our DFT code, 5 runs (109 atoms): 431 to 1,055 s each on 8 vCPUs (AMD EPYC 9755).", "single points in HSE06, then DD-PBE0, with the search for lower states, in our DFT code, 5 runs (109 atoms): 42 to 59 s each on one H100.", "relaxations of the film with the guest taken out, in r²SCAN at the searches' cutoff, in our DFT code, 2 runs (108 atoms): 232 to 262 s each on 4 vCPUs (AMD EPYC 9755)."]}